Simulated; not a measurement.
{"formula": "Rb3Br2Cl", "space_group": "Immm", "property": "spin–orbit splittings at the band edges", "method": {"name": "r²SCAN with spin–orbit coupling", "program": "dft", "known_error": "In our tests on 11 semiconductors with no atom heavier than tellurium, r²SCAN's split-off energies were typically 5% under the measured ones (in Carrier and Wei, arXiv:cond-mat/0403409), while its gaps are usually too narrow, and its spin splittings have had only one test against measurement (Sakano et al., arXiv:1205.3005)."}, "notes": ["The bands, and so the gap, were made self-consistent with spin–orbit coupling, with no atom moved.", "The crystal has an inversion, which with time reversal keeps every level twofold, so no band's spins are split.", "The remaining notes are on the crystal's structure and ground state.", "The gap of a halide in r²SCAN+rVV10 is typically 25 to 35% too narrow, by our tests."], "caution": "Some of these results are doubtful; see the notes after them.", "values": {"r²SCAN_gap_without_the_coupling_eV": 5.08, "r²SCAN_gap_with_the_coupling_eV": 4.94, "valence_top_at": "Γ", "conduction_bottom_at": "Γ", "valence_spin_splitting_meV": 0, "valence_spin_splitting_coefficient_α_eV_Å": 0, "conduction_spin_splitting_meV": 0, "conduction_spin_splitting_coefficient_α_eV_Å": 0}, "structure": {"cell": {"a": 4.766, "b": 6.757, "c": 14.318}, "sites": [["Rb", "2a", 0, 0, 0], ["Rb", "4i", 0, 0, 0.3411], ["Br", "4j", 0.5, 0, 0.1689], ["Cl", "2d", 0.5, 0, 0.5]], "relaxed_in": "r²SCAN+rVV10", "starting_structure": "a calculated one from the Alexandria database"}, "ground_state": {"method": "r²SCAN+rVV10", "program": "dft", "energy_above_hull_meV_per_atom": 8, "magnetic_order": "none"}, "notes_on_the_results": {"notes": ["Without the coupling, the valence edge at Γ has three levels within 70 meV. With it, the second pair of levels there lies 48 meV lower than the first, and the third 309 meV lower. The closest fit to one threefold level has a split-off energy of 280 meV. That doesn't count as a value, since without the coupling another level lies only 194 meV beyond them, and may be among those pairs.", "Without the coupling, the conduction edge isn't a threefold level that lies clear of the other bands, so it gets no split-off energy."]}, "run_times": {"this_property": ["r²SCAN single point, 2 runs (6 atoms): 6 s (48 k-points) and 11 s (160 k-points) on 4 vCPUs (Intel Xeon).", "r²SCAN single point with band energies, 2 runs (6 atoms, 48 k-points): 7 s (bands at 4 k-points) and 12 s (bands at 62 k-points) on 4 vCPUs (Intel Xeon).", "r²SCAN+SOC single point with band energies (6 atoms, 48 k-points, with a search for the band edges over many further k-points): 8 s on 16 vCPUs (Intel Xeon).", "Together these used 4.5 vCPU-minutes."]}}